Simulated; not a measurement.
{"formula": "BaB2O4", "space_group": "R3c", "property": "surface energy and band edges", "of": {"face": "(1 1 -2 0)", "termination": "BO, with BO2 at 0.22 Å beneath it as cut"}, "method": {"name": "r²SCAN on a slab", "program": "dft"}, "notes": ["The cut breaks 8.7 B–O (1.40 to 1.41 Å) and 4.3 Ba–O (2.83 to 2.91 Å) bonds per nm², for the two new faces together.", "The slab is bare and stoichiometric. A learned potential (PET-OMat) chose its cut and starting positions, from which r²SCAN relaxed it.", "The remaining notes are on the crystal's structure and ground state.", "A real form can lie above another if it is made at high pressure or temperature. DFT can also misrank two forms, as r²SCAN puts rutile above anatase, and hcp Co above bcc.", "The gap in r²SCAN is typically 20 to 30% too narrow, by our tests."], "caution": "Some of these results are doubtful; see the notes after them.", "values": {"surface_energy_J_per_m2": null, "ionisation_energy_eV": null, "electron_affinity_eV": null}, "structure": {"cell": {"a": 12.57, "c": 12.701}, "sites": [["Ba", "18b", 0.0032, 0.3601, 0], ["B", "18b", 0.1232, 0.0221, 0.1382], ["B", "18b", 0.1296, 0.0426, 0.8761], ["O", "18b", 0.0218, 0.1186, 0.6357], ["O", "18b", 0.0413, 0.1241, 0.3782], ["O", "18b", 0.1417, 0.4288, 0.8116], ["O", "18b", 0.1696, 0.4177, 0.5374]], "relaxed_in": "r²SCAN", "starting_structure": "a measured one from the Crystallography Open Database", "slab": {"atoms": 84, "thickness_A": 12.6, "surface_cell": {"a": 8.4, "b": 11.15, "gamma": 100.3}}}, "ground_state": {"method": "r²SCAN", "program": "dft", "energy_above_hull_meV_per_atom": 8, "magnetic_order": "none"}, "notes_on_the_results": {"notes": ["More than 3.5 Å below the face, neighbouring atoms move 1.2 Å against each other as the slab relaxes, so it may no longer be a piece of this crystal. So its figures are unreliable, and none is given as a value.", "The remaining notes are on the crystal's structure and ground state.", "The crystal lies 8 meV per atom above another structure of this formula, one from our own calculations in space group P2_1/c."], "on_the_method": {"known_error": "None applies, since it gives no value."}}, "run_times": {"this_property": ["The learned potential PET-OMat, first guess at the structure, which DFT may not use (42 atoms): 14 s on 4 vCPUs (AMD EPYC).", "The learned potential PET-OMat, screening and relaxations of candidate slabs, 7 runs: from 16 s (at most 128 atoms) to 14 min (at most 200 atoms, 4 faces) on 16 vCPUs, summing to 50 min.", "r²SCAN single point, 14 runs: from 20 s (84 atoms, 4 k-points, cell with vacuum) to 13 min (252 atoms, 20 k-points, cell with vacuum) on 16 vCPUs (AMD EPYC), summing to 50 min.", "r²SCAN single point (42 atoms, 42 k-points): 85 s on 4 vCPUs (AMD EPYC).", "r²SCAN single point, 4 runs (42 atoms): from 26 s (24 k-points) to 46 s (32 k-points) on 4 vCPUs, summing to 2.5 min.", "r²SCAN relaxation in a fixed cell, 3 runs (4 k-points, cell with vacuum): from 48 s (84 atoms, 8 steps) to 77 s (126 atoms, 7 steps) on 16 vCPUs (AMD EPYC), summing to 3.4 min.", "r²SCAN single point with band energies (126 atoms, 6 k-points, bands at 17 k-points, cell with vacuum): 2.7 min on 16 vCPUs (AMD EPYC).", "r²SCAN single point with band energies (42 atoms, 3×3×3 k-mesh, bands at 1 k-point): 27 s on 4 vCPUs (AMD EPYC).", "HSE06 single point with band energies (42 atoms, 3×3×3 k-mesh, bands at 1 k-point): 74 s on 16 vCPUs (AMD EPYC).", "HSE06 single point (84 atoms, 4 k-points, cell with vacuum): 2.4 min on 16 vCPUs (AMD EPYC).", "Together these used 30 vCPU-hours.", "These runs were for 8 cuts of its faces together."]}}